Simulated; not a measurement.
{"series": "Ga through sheets with O in place of one chalcogen of the upper face", "what_changes": "the sheet", "about": "These values are gathered from the members' own records, and the series may have further members that aren't given here. A pair of members is compared in the methods that have both. The methods disagree on it if two put it in opposite orders, each by more than any stated margin, and it's otherwise too close to tell if one is within that margin. Signs are counted likewise. A percentage is null where the mean size is within the margin. Agreement between methods doesn't show that they're right.", "quantities": [{"quantity": "the barrier for one neutral atom to pass through, from where it lands on the upper face (0 where it falls into the opening; a low one can hide a deep trap, as it leaves out the energy to get away), in eV", "methods_and_checks": ["Plane-wave PAW DFT in our DFT code, on a neutral, free-standing sheet. r²SCAN+rVV10 (in TaS₂ and NbS₂, rev-vdW-DF2) relaxed the minima and paths, which the learned potential PET-MAD-S 1.6 proposed, and the other functionals are single points at its structures. The barriers are unchecked, as we found no measured one for a metal's passage through a known opening. Against related measurements, mostly on supported sheets or bulk crystals, r²SCAN+rVV10 missed two of our marks. Taking a top under the free atom's energy plus 0.3 eV as passable, it gave 4 of 5 reported outcomes (3 of them inferred with DFT's help), but not the only one that was blocked, Au at bilayer silica. For K on graphene it gave a binding 46% (0.46 eV) stronger, and a height just over 7% lower, than those on graphite, against marks of 25% and 7%. It met our marks on 6 bond lengths in graphene's holes (1.2% off on average; 4 are EXAFS fits of N-doped carbon powders) and on adatoms' sites and magnetism (5 of 6 right, but not Co's site). The search can miss a lower path or minimum. A second one, with other random starts and twice the effort, moved 5 of 58 random cases' barriers by over 0.1 eV: one down by 0.4 eV (53%), and four up by 8 to 14%. Another learned potential led DFT to a barrier over 0.1 eV lower in 2 of 27 (by 4 to 5%), and to such a deeper minimum in 1 of 28 (by 7% of its binding). Cells about twice as large moved 10 barriers by 0.05 eV on average (1.5% of their mean, but 45% of the smallest), and their binding energies by up to 7%, though the cases that depend most on the k-mesh weren't among them. In 4 cases VASP, on the same structures, differed by up to 0.02 eV in the barrier (at most 8%) and up to 0.13 eV in the binding energy (29% of that one)."], "members": [{"member": "monolayer 1H-MoSe₂", "r²SCAN+rVV10": 3.62, "HSE06+rVV10": 3.38, "rev-vdW-DF2": 3.83, "RPBE": 3.81}, {"member": "monolayer 1H-MoS₂", "r²SCAN+rVV10": 5.32, "HSE06+rVV10": 5.17, "rev-vdW-DF2": 5.49, "RPBE": 5.32}, {"member": "monolayer 1H-MoTe₂", "r²SCAN+rVV10": 2.51, "HSE06+rVV10": 2.65, "rev-vdW-DF2": 2.73, "RPBE": 2.51}, {"member": "monolayer 1H-TaS₂", "rev-vdW-DF2": 4.42, "r²SCAN+rVV10": 4.46, "RPBE": 4.28}, {"member": "monolayer 1H-WSe₂", "r²SCAN+rVV10": 3.85, "HSE06+rVV10": 3.8, "rev-vdW-DF2": 3.96, "RPBE": 3.95}, {"member": "monolayer 1H-WS₂", "r²SCAN+rVV10": 5.77, "HSE06+rVV10": 5.74, "rev-vdW-DF2": 5.97, "RPBE": 5.86}], "agreement": {"margin": 0.1, "all methods": {"on_each_member's_sign": {"agree": 6, "disagree": 0}, "on_each_pair's_order": {"agree": 15, "disagree": 0}}, "rev-vdW-DF2 against r²SCAN+rVV10": {"on_each_member's_sign": {"agree": 6, "disagree": 0}, "on_each_pair's_order": {"agree": 15, "disagree": 0}, "mean_difference": 0.145, "mean_absolute_difference_as_percent_of_the_mean_size": 3.7, "mean_absolute_difference_in_changes_between_members_as_percent_of_their_mean_size": 7.4}, "RPBE against r²SCAN+rVV10": {"on_each_member's_sign": {"agree": 6, "disagree": 0}, "on_each_pair's_order": {"agree": 15, "disagree": 0}, "mean_difference": 0.0333, "mean_absolute_difference_as_percent_of_the_mean_size": 2.2, "mean_absolute_difference_in_changes_between_members_as_percent_of_their_mean_size": 10.2}, "HSE06+rVV10 against r²SCAN+rVV10": {"on_each_member's_sign": {"agree": 5, "disagree": 0}, "on_each_pair's_order": {"agree": 10, "disagree": 0}, "mean_difference": -0.066, "mean_absolute_difference_as_percent_of_the_mean_size": 2.9, "mean_absolute_difference_in_changes_between_members_as_percent_of_their_mean_size": 10.7}}}, {"quantity": "the atom's binding energy in the deepest minimum that was found at the opening with the sheet's atoms in their places, from the free atom (positive where it binds), in eV", "methods_and_checks": ["Plane-wave PAW DFT in our DFT code, on a neutral, free-standing sheet. r²SCAN+rVV10 (in TaS₂ and NbS₂, rev-vdW-DF2) relaxed the minima and paths, which the learned potential PET-MAD-S 1.6 proposed, and the other functionals are single points at its structures. The barriers are unchecked, as we found no measured one for a metal's passage through a known opening. Against related measurements, mostly on supported sheets or bulk crystals, r²SCAN+rVV10 missed two of our marks. Taking a top under the free atom's energy plus 0.3 eV as passable, it gave 4 of 5 reported outcomes (3 of them inferred with DFT's help), but not the only one that was blocked, Au at bilayer silica. For K on graphene it gave a binding 46% (0.46 eV) stronger, and a height just over 7% lower, than those on graphite, against marks of 25% and 7%. It met our marks on 6 bond lengths in graphene's holes (1.2% off on average; 4 are EXAFS fits of N-doped carbon powders) and on adatoms' sites and magnetism (5 of 6 right, but not Co's site). The search can miss a lower path or minimum. A second one, with other random starts and twice the effort, moved 5 of 58 random cases' barriers by over 0.1 eV: one down by 0.4 eV (53%), and four up by 8 to 14%. Another learned potential led DFT to a barrier over 0.1 eV lower in 2 of 27 (by 4 to 5%), and to such a deeper minimum in 1 of 28 (by 7% of its binding). Cells about twice as large moved 10 barriers by 0.05 eV on average (1.5% of their mean, but 45% of the smallest), and their binding energies by up to 7%, though the cases that depend most on the k-mesh weren't among them. In 4 cases VASP, on the same structures, differed by up to 0.02 eV in the barrier (at most 8%) and up to 0.13 eV in the binding energy (29% of that one)."], "members": [{"member": "monolayer 1H-MoSe₂", "r²SCAN+rVV10": 1.86, "HSE06+rVV10": 1.98, "rev-vdW-DF2": 1.68, "RPBE": 0.97}, {"member": "monolayer 1H-MoS₂", "r²SCAN+rVV10": 1.88, "HSE06+rVV10": 1.98, "rev-vdW-DF2": 1.73, "RPBE": 1.04}, {"member": "monolayer 1H-MoTe₂", "r²SCAN+rVV10": 2.18, "HSE06+rVV10": 2.46, "rev-vdW-DF2": 1.96, "RPBE": 1.27}, {"member": "monolayer 1H-TaS₂", "rev-vdW-DF2": 3.28, "r²SCAN+rVV10": 3.28, "RPBE": 2.66}, {"member": "monolayer 1H-WSe₂", "r²SCAN+rVV10": 1.36, "HSE06+rVV10": 1.41, "rev-vdW-DF2": 1.21, "RPBE": 0.48}, {"member": "monolayer 1H-WS₂", "r²SCAN+rVV10": 1.34, "HSE06+rVV10": 1.38, "rev-vdW-DF2": 1.22, "RPBE": 0.51}], "agreement": {"margin": 0.1, "all methods": {"on_each_member's_sign": {"agree": 6, "disagree": 0}, "on_each_pair's_order": {"agree": 13, "disagree": 0, "too_close_to_tell": 2}}, "rev-vdW-DF2 against r²SCAN+rVV10": {"on_each_member's_sign": {"agree": 6, "disagree": 0}, "on_each_pair's_order": {"agree": 13, "disagree": 0, "too_close_to_tell": 2}, "mean_difference": -0.137, "mean_absolute_difference_as_percent_of_the_mean_size": 6.9, "mean_absolute_difference_in_changes_between_members_as_percent_of_their_mean_size": 10.5}, "RPBE against r²SCAN+rVV10": {"on_each_member's_sign": {"agree": 6, "disagree": 0}, "on_each_pair's_order": {"agree": 13, "disagree": 0, "too_close_to_tell": 2}, "mean_difference": -0.828, "mean_absolute_difference_as_percent_of_the_mean_size": 41.8, "mean_absolute_difference_in_changes_between_members_as_percent_of_their_mean_size": 13.7}, "HSE06+rVV10 against r²SCAN+rVV10": {"on_each_member's_sign": {"agree": 5, "disagree": 0}, "on_each_pair's_order": {"agree": 8, "disagree": 0, "too_close_to_tell": 2}, "mean_difference": 0.118, "mean_absolute_difference_as_percent_of_the_mean_size": 6.8, "mean_absolute_difference_in_changes_between_members_as_percent_of_their_mean_size": 25.0}}}]}